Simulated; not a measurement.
{"material": "amorphous As₆Se₆₈S₂₆", "family": "infrared chalcogenide glasses", "design": {"base": "Se", "second": "S", "second_percent": 26, "third": "As", "third_percent": 6, "fourth": null, "fourth_percent": 0}, "nominal_atomic_percent": {"As": 6.0, "S": 26.0, "Se": 68.0}, "method": "One cell of this glass, which learned potentials quenched from the melt and DFT then relaxed. One cell's values scatter about the glass's. The melts were cooled under a load, which was chosen to bring six trial glasses near their measured densities. So fast a quench leaves more disorder than a real glass has, and the composition may really crystallise or unmix. VASP then calculated the cells in r²SCAN+rVV10 at one k-point, without spin. A cell counts as relaxed if no force is over 0.15 eV/Å. A learned potential proposes how the ions follow a strain or a field, and directions in which it slides are pinned. That can leave one cell's modulus a fifth too high. The moduli are Voigt's averages, an upper bound. Neighbours are counted within 0.4 Å of the sum of their covalent radii but not across four-membered rings, and their means are over the atoms. The mean bond length averages each kind of bond's median. The formation energy is from the elements' crystals and molecules, whose runs had their own cutoff and k-meshes, with no correction. The electrons' responses are plain r²SCAN's. The spectrum is of independent electrons on a finer mesh, with the empty bands raised by HSE06's shift. Tauc's line is fitted where α is 100,000 to 400,000 per cm. The index is at 1550 nm, from that spectrum alone. The index leaves out the defects' absorption, below the Tauc gap or under 0.25 eV in r²SCAN. A nearly gapless cell's index can be a fifth from the others'.", "check_against_measurements": {"summary": "Against measurements on chalcogenide films and glasses, this method's mean error, and its root-mean-square error in a change, were: density 3% low and 4% (32 cases, and 1 with no value); Young's modulus 14% low and 20% (32 cases); index 7% high and 11% (18 cases); dielectric constant κ 4% high and 24% (8 cases, and 2 with no value); Tauc gap 22% low and 29% (27 cases). Over amorphous materials of all sorts, they were 1% high and 2% for 50 bond lengths, and 1% high and 13% for 53 coordination numbers. Between like materials the Tauc gap did no better than predicting no change. There were too few cases to judge dielectric constant κ. No formation energy or thermal conductivity was compared.", "properties": {"density": {"bar": "met", "least_change_taken_as_resolved": "10%"}, "Young's modulus": {"bar": "missed, with an error in a change of 20%, against a bar of 13% and 44% for predicting no change", "least_change_taken_as_resolved": "22%"}, "refractive index": {"bar": "missed, with an error in a change of 11%, against a bar of 3.5% and 22% for predicting no change", "least_change_taken_as_resolved": "13%"}, "mean bond length": {"bar": "missed, with an error in a change of 2.7% among films, against a bar of 2% and 22% for predicting no change", "least_change_taken_as_resolved": "4%"}, "mean coordination number": {"bar": "missed, with an error in a change of 13% (15% among films), against a bar of 10% and 69% for predicting no change", "least_change_taken_as_resolved": "17%"}}, "failed": {"Tauc gap, between like materials": "an error in a change of 29%, against a bar of 9% and 24% for predicting no change"}}, "atoms_in_the_cell": {"As": 6, "S": 26, "Se": 68}, "density_g_per_cm3": 3.683, "youngs_modulus_gpa": 11.364, "mean_coordination": 2.06, "mean_bond_length_angstrom": 2.294, "formation_energy_ev_per_atom": 0.083, "static_dielectric_constant": 6.998, "refractive_index": 2.487, "tauc_gap_ev": 1.661, "bulk_modulus_gpa": 10.556, "shear_modulus_gpa": 4.303, "electronic_dielectric_constant": 6.103, "hse06_gap_between_levels_at_gamma_ev": 1.776, "failures": [], "structure_from_the_learned_potential": {"cubic_cell_side_angstrom": 14.405, "positions_angstrom": {"As": [[8.518, 7.114, 1.322], [10.225, 13.746, 5.325], [2.815, 9.136, 2.379], [2.306, 0.107, 13.411], [13.231, 0.671, 9.913], [12.649, 11.708, 12.775]], "S": [[8.107, 8.339, 8.551], [3.055, 8.69, 6.086], [3.729, 2.352, 6.935], [8.441, 5.04, 6.661], [2.832, 8.583, 11.144], [1.401, 12.957, 10.33], [4.879, 8.385, 1.772], [2.561, 6.966, 5.043], [11.023, 8.791, 5.333], [14.316, 5.54, 8.842], [7.433, 4.365, 9.918], [3.737, 8.233, 7.925], [6.508, 7.143, 12.943], [10.295, 1.459, 8.685], [7.822, 13.652, 0.822], [13.741, 12.855, 10.174], [11.883, 10.559, 0.214], [10.261, 11.714, 0.516], [2.862, 1.694, 0.479], [11.407, 6.344, 13.112], [7.77, 2.569, 10.818], [5.022, 4.393, 0.253], [11.057, 0.173, 10.173], [4.438, 0.907, 1.582], [10.711, 4.713, 12.074], [3.683, 6.763, 11.54]], "Se": [[10.993, 6.247, 3.534], [10.712, 7.906, 1.863], [11.071, 12.192, 6.925], [13.486, 8.379, 11.037], [14.03, 1.672, 1.641], [13.296, 1.441, 12.188], [12.882, 9.919, 4.961], [1.833, 8.341, 9.214], [6.375, 10.761, 6.351], [10.319, 8.823, 8.81], [13.522, 6.549, 12.562], [2.256, 13.569, 7.086], [8.496, 1.381, 0.867], [14.217, 3.781, 2.792], [1.981, 3.564, 6.152], [9.377, 2.547, 4.26], [13.639, 13.977, 4.805], [8.164, 1.175, 9.079], [5.979, 7.323, 5.209], [1.166, 1.939, 12.283], [8.071, 14.025, 6.347], [10.653, 1.291, 0.021], [0.47, 13.225, 0.005], [14.022, 8.458, 3.537], [7.558, 9.535, 10.284], [10.252, 4.095, 5.988], [10.811, 5.321, 9.955], [6.13, 10.051, 1.034], [5.773, 14.074, 12.323], [7.643, 12.863, 2.866], [7.174, 9.349, 4.678], [10.812, 10.675, 11.587], [3.92, 1.443, 3.621], [4.394, 12.362, 13.112], [1.358, 12.669, 2.123], [8.569, 7.716, 13.384], [7.779, 11.783, 9.607], [9.284, 11.93, 12.782], [2.934, 12.372, 5.212], [0.009, 10.177, 12.235], [9.023, 4.739, 0.935], [5.627, 10.334, 13.147], [7.487, 1.641, 5.14], [2.173, 11.756, 8.696], [13.096, 1.811, 5.385], [11.375, 7.601, 7.173], [0.361, 6.769, 5.029], [4.074, 3.847, 3.417], [2.108, 5.258, 11.866], [6.39, 4.878, 13.082], [5.289, 12.58, 5.308], [5.263, 3.872, 7.097], [11.104, 4.422, 2.082], [1.673, 4.51, 9.617], [6.078, 4.25, 2.321], [14.125, 5.386, 1.089], [1.615, 8.387, 0.391], [0.185, 2.356, 7.08], [9.647, 11.982, 3.731], [7.54, 5.745, 4.659], [5.098, 14.243, 10.054], [11.947, 0.696, 1.967], [13.366, 12.998, 6.885], [12.559, 4.139, 8.925], [3.329, 11.435, 1.799], [5.426, 12.077, 9.302], [1.992, 6.114, 0.783], [5.305, 4.645, 9.364]]}}, "structure_relaxed_by_dft": {"cubic_cell_side_angstrom": 14.423, "positions_angstrom": {"As": [[8.718, 7.208, 1.121], [10.415, 14.017, 5.539], [2.888, 9.215, 2.46], [2.171, 0.066, 13.351], [13.14, 0.493, 9.898], [12.598, 11.615, 12.863]], "S": [[7.893, 8.485, 8.517], [2.907, 8.744, 6.083], [4.108, 2.32, 6.978], [8.364, 4.755, 6.75], [2.909, 8.766, 11.199], [1.335, 12.867, 10.257], [4.96, 8.49, 1.755], [2.388, 6.883, 5.316], [10.783, 9.065, 5.052], [0.051, 5.695, 8.766], [7.423, 4.472, 9.992], [3.723, 8.553, 7.915], [6.542, 7.225, 12.991], [10.29, 1.483, 8.781], [7.826, 13.691, 0.951], [13.699, 12.711, 10.124], [11.834, 10.572, 0.344], [10.232, 11.763, 0.545], [2.888, 1.66, 0.32], [11.437, 6.063, 13.118], [7.754, 2.653, 10.846], [5.016, 4.545, 0.258], [10.957, 0.056, 10.18], [4.58, 0.902, 1.248], [10.805, 4.585, 11.827], [3.706, 6.915, 11.636]], "Se": [[10.869, 6.232, 3.446], [10.988, 7.766, 1.647], [11.294, 12.346, 7.003], [13.481, 8.309, 11.13], [14.043, 1.735, 1.835], [13.233, 1.278, 12.168], [12.809, 9.958, 4.928], [1.883, 8.554, 9.292], [6.46, 10.666, 6.318], [10.141, 8.814, 8.567], [13.533, 6.435, 12.606], [2.363, 13.6, 6.89], [8.477, 1.399, 0.92], [14.16, 3.817, 3.03], [2.264, 2.786, 5.917], [9.21, 2.397, 4.299], [13.67, 14.268, 4.83], [8.146, 1.252, 9.145], [5.93, 7.184, 5.226], [1.034, 1.947, 12.297], [8.197, 13.844, 6.417], [10.641, 1.286, 0.079], [0.371, 13.236, 0.086], [13.97, 8.345, 3.683], [7.495, 9.651, 10.314], [10.218, 3.973, 5.98], [10.903, 5.464, 9.818], [6.17, 10.143, 0.984], [5.741, 14.046, 12.359], [7.917, 12.88, 3.013], [7.235, 9.151, 4.743], [10.765, 10.572, 11.654], [4.123, 1.272, 3.34], [4.294, 12.307, 12.998], [1.467, 12.84, 2.136], [8.664, 7.732, 13.187], [7.812, 11.884, 9.602], [9.254, 11.895, 12.792], [3.015, 12.191, 5.164], [14.389, 10.091, 12.341], [8.952, 4.733, 0.809], [5.587, 10.343, 13.106], [7.438, 1.495, 5.375], [2.181, 11.837, 8.546], [13.253, 2.018, 5.838], [10.858, 7.627, 6.727], [0.187, 6.788, 5.36], [4.112, 3.689, 3.327], [2.086, 5.471, 11.956], [6.376, 4.948, 13.073], [5.364, 12.379, 5.1], [4.998, 4.344, 7.284], [10.905, 4.311, 2.103], [1.678, 4.6, 9.758], [6.115, 4.256, 2.272], [14.083, 5.411, 1.309], [1.626, 8.376, 0.547], [0.469, 2.18, 7.433], [10.136, 12.462, 3.617], [7.454, 5.533, 4.791], [5.105, 14.359, 10.093], [11.942, 0.727, 2.042], [13.648, 12.976, 6.726], [12.685, 4.365, 8.734], [3.335, 11.483, 1.692], [5.492, 12.258, 9.181], [1.94, 6.091, 0.924], [5.258, 4.744, 9.567]]}}, "run_times": ["melt and quench on a learned NEP in LAMMPS, and an anneal on PET-MAD-S 1.6, 6 runs (100 atoms): 668 to 1,031 s each on 4 vCPUs (AMD EPYC, Intel Xeon).", "r²SCAN+rVV10 relaxation in VASP, 6 runs (100 atoms): 911 to 3,274 s each on 16 vCPUs (AMD EPYC, Intel Xeon).", "r²SCAN response to a field in VASP, with no result, 2 runs: 160 to 6,026 s each on 16 vCPUs (AMD EPYC).", "r²SCAN+rVV10 elastic constants in VASP, 5 runs (100 atoms): 1,025 to 2,271 s each on 16 vCPUs (AMD EPYC, Intel Xeon).", "HSE06 levels in VASP, 4 runs (100 atoms): 194 to 1,379 s each on 16 vCPUs (AMD EPYC, Intel Xeon).", "r²SCAN optical spectrum in VASP, 4 runs (100 atoms): 818 to 1,183 s each on 16 vCPUs (AMD EPYC).", "r²SCAN response to a field in VASP, 2 runs (100 atoms): 1,412 to 2,780 s each on 16 vCPUs (AMD EPYC, Intel Xeon).", "r²SCAN+rVV10 force constants in VASP, 2 runs (100 atoms): 685 to 1,378 s each on 16 vCPUs (Intel Xeon).", "r²SCAN+rVV10 elastic constants in VASP, with no result: 411 s on 16 vCPUs (AMD EPYC)."]}